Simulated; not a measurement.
{"formula": "K2Na2Nd4Nb2O13", "space_group": "C2/c", "property": "refractive index and optical absorption", "method": {"name": "r²SCAN by independent particles, moved to HSE06's gap, without excitons, local fields, phonons or spin–orbit coupling", "program": "our DFT code", "known_error": "We have no test with 4f electrons held in the core, and in our tests on 54 other crystals with direct gaps over 1.2 eV, it missed the refractive index measured below the gap by 3% on average."}, "notes": ["The 4f electrons of Nd are held in the core, so every transition from or to them is missing, and the real crystal can absorb light below these onsets.", "The onsets share the error of HSE06's gap. In our tests on 35 oxides of early transition metals to which it gave over 4 eV, HSE06's gap was always wider than the measured one, mostly an edge of absorption, by 1.0 eV on average.", "The remaining notes are on the crystal's structure and ground state.", "Nd is calculated as trivalent, with its 4f electrons held in the core, so their moment and levels are left out. Its PAW file is pslibrary's, regenerated with an added f projector that was set by agreement with VASP.", "The gap in r²SCAN is usually too narrow, but the 4f levels that are left out, above all Pr's and Tb's, can really lie inside a wide gap, and make the real one narrower still."], "values": {"refractive_index_at_long_wavelengths": 1.89, "electronic_permittivity": 3.57, "refractive_index_at_589_nm": 1.92, "refractive_index_at_589_nm_by_polarisation": {"at 46° from c": 1.92, "at 20° from a": 1.93, "along b": 1.93}, "birefringence_at_long_wavelengths": 0.012, "birefringence_at_589_nm": 0.014, "abbe_number": 38, "onset_of_direct_absorption_at_1_per_μm_eV": 5.52, "onset_above_band_gap_eV": 0.03, "onset_of_direct_absorption_at_10_per_μm_eV": 5.76, "direct_absorption_at_589_nm_per_μm": 0, "efficiency_of_an_ideal_solar_cell_0.5_μm_thick_by_direct_absorption_percent": 0.0}, "structure": {"cell": {"a": 24.373, "b": 5.736, "c": 11.352, "beta": 116.68}, "sites": [["K", "8f", 0.2492, 0.0502, 0.1327], ["Na", "8f", 0.1595, 0.465, 0.5245], ["Nd", "8f", 0.0641, 0.0451, 0.951], ["Nd", "8f", 0.0642, 0.4631, 0.6744], ["Nb", "8f", 0.1531, 0.0322, 0.2847], ["O", "4e", 0, 0.7417, 0.25], ["O", "8f", 0.0012, 0.2516, 0.4756], ["O", "8f", 0.105, 0.2291, 0.3435], ["O", "8f", 0.1327, 0.1922, 0.6419], ["O", "8f", 0.1341, 0.2682, 0.1427], ["O", "8f", 0.1368, 0.2243, 0.8779], ["O", "8f", 0.2366, 0.0619, 0.3772]], "relaxed_in": "r²SCAN", "starting_structure": "a measured one from the Crystallography Open Database"}, "ground_state": {"method": "r²SCAN", "program": "our DFT code", "energy_above_hull_meV_per_atom": 0, "magnetic_order_without_4f_moments": "none"}, "notes_on_the_results": {"notes": ["Every transition is moved up by 1.04 eV, which makes the least direct gap 5.49 eV, as in HSE06. That is also its band gap.", "The transition across r²SCAN's least direct gap, at Γ, is weak: its Kane energy 2|p|²/m is 0.12 eV, as a mean over polarisations. Several states lie at each end, and the Kane energy is summed over those at one end. The first transition at that point whose mean Kane energy is 1 eV or more lies 0.53 eV higher.", "Some polarisation reaches 1 per μm at 5.49 eV, and at 5.71 eV all of them do, a spread of 0.22 eV. The first polarisation lies along b and the last at 16° from a, 90° apart.", "Up to 12 eV, the mean ε₂, smoothed by 0.1 eV, has peaks of 4.8 at 7.8 eV and 5.3 at 10.1 eV."]}, "run_times": {"this_property": ["Our DFT code, HSE06 single point with band energies (46 atoms, 10 k-points, bands at 4 k-points): 5.0 min on 32 vCPUs (AMD EPYC).", "Our DFT code, r²SCAN single point with independent-particle optics, 2 runs (46 atoms, 24 k-points): 39 s (1 k-point for the optics, 142 empty bands) and 12 min (207 empty bands, k·p interpolation between the k-points) on 16 vCPUs (AMD EPYC).", "Together these used 6.0 vCPU-hours."]}}